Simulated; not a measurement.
{"formula": "Cs2UO2(P2O7)", "space_group": "Pmmn", "property": "point defect", "of": {"defect": "Ta on U's site"}, "method": {"name": "r²SCAN supercell at one k-point, searched from several starting structures in PBEsol, corrected for its size, and set against HSE06's band edges", "program": "VASP 6.6.1, with our DFT code for the band edges and the permittivity, and pydefect 0.10.1 for the correction", "known_error": "Twenty-four acceptors' levels were 0.26 eV from measured ones on average, and mostly too deep; formation energies were 0.5 eV off for Schottky and Frenkel pairs, nearly all in halides, and a like calculation of neutral oxygen vacancies was 0.8 eV off."}, "notes": ["Charges from +1 to −1 were calculated, in a supercell of 112 atoms whose images lie 12.4 Å apart. There, at one mean-value k-point, away from Γ, VASP relaxed ten defect structures with PBEsol, and then, with r²SCAN, the best at each charge that the defect held. A relaxation stops, often at its first step in the second functional, once it is predicted to gain under 4 meV more in the first or 8 meV in the second, and that gain is counted. One that runs out of steps may have up to 50 meV left. The size correction (after Kumagai and Oba) uses a static permittivity of 5.4 to 9.0 by axis.", "The band edges are HSE06's, by our DFT code, 4.4 eV apart. Aligned by the mean electrostatic potential, HSE06's valence-band top lies 0.84 eV below r²SCAN's, and its conduction-band bottom 0.99 eV above r²SCAN's, whose gap is 2.52 eV with the supercell's settings. These values leave out spin–orbit coupling, which narrows the ground state's gap by 0.21 eV. Unless it is said below, a deep level stays put while those edges move, so its depth changes by that edge's shift.", "This Ta has no valence electron left to give once the defect's charge is −1, so at +1 the further holes are on the host's atoms. Only the nearest neighbours are listed, so longer bonds may be left out.", "The remaining notes are on the crystal's structure and ground state.", "Where empty 5f levels set the gap, that in r²SCAN can be far narrower than a hybrid functional's, and we haven't tested it against measurement.", "With spin–orbit coupling a gap in r²SCAN is usually too narrow, so it needn't be nearer the real one than the gap without."], "caution": "Some of these results are doubtful; see the notes after them.", "structure": {"origin_choice": 2, "cell": {"a": 12.691, "b": 12.835, "c": 6.192}, "sites": [["Cs", "4e", 0.25, 0.0737, 0.4832], ["Cs", "4f", 0.5719, 0.25, 0.4926], ["U", "4c", 0, 0, 0], ["P", "4e", 0.25, 0.6328, 0.9938], ["P", "4f", 0.1313, 0.25, 0.9879], ["O", "2a", 0.25, 0.25, 0.0862], ["O", "2b", 0.25, 0.75, 0.0909], ["O", "4e", 0.25, 0.6331, 0.754], ["O", "4f", 0.1325, 0.25, 0.7483], ["O", "8g", 0.0453, 0.0118, 0.7274], ["O", "8g", 0.0811, 0.1535, 0.0942], ["O", "8g", 0.1515, 0.5849, 0.1004]], "relaxed_in": "r²SCAN", "starting_structure": "a calculated one from the Materials Project"}, "values": {"stable_charges": null, "transition_levels": null, "formation_energy_with_fermi_level_at_valence_band_top_eV": null, "formation_energy_with_fermi_level_in_mid_gap_eV": null}, "ground_state": {"method": "r²SCAN", "program": "our DFT code", "energy_above_hull_meV_per_atom": 0, "magnetic_order": "none"}, "notes_on_the_results": {"notes": ["The defect's levels aren't settled, since at a charge of 0 a run didn't finish or didn't settle.", "The study goes on without counting those runs of the defect, so none of the numbers below is settled. As the Fermi level rises through the gap, the defect's charge goes from +1 to 0, then −1. (+1/0) lies 1.40 eV above the valence-band top and 2.95 eV below the conduction-band bottom. (0/−1) lies 2.57 eV above the valence-band top and 1.79 eV below the conduction-band bottom. A missing state could only deepen the acceptor level.", "At a charge of −1, it has 6 O at 1.86 to 2.15 Å, where U had 6 O at 1.79 to 2.30 Å. At a charge of 0, with one unpaired electron and 94% of the atoms' spin on two O, it has 6 O at 1.84 to 2.08 Å, where U had 2 O at 1.79 Å. At a charge of +1, it has 5 O at 1.74 to 2.10 Å, where U had 2 O at 1.79 Å, and lies 0.3 Å off the site, and one O atom has moved 2.0 Å off its site, and two O have formed a bond of 1.49 Å.", "Formation energy, not settled: 2.91 eV with the Fermi level in mid-gap (1.51 eV at the valence-band top and 1.12 eV at the conduction-band bottom), under the conditions of growth that favour the defect most, with chemical potentials, counted from the elements at 0 K, of −8.47 eV for Ta and −10.79 eV for U, in equilibrium with O₂ gas at 1000 K and 1 bar, solid CsPO₃ from the Materials Project and solid CsTa₂O₄(PO₄) (structure by analogy).", "At a charge of −1 the defect can capture a hole from the valence-band top, which frees 2.57 eV. Its luminescence isn't settled, since its levels aren't, so these numbers are only for information. The atoms then move, by 7.4 amu^½ Å in mass-weighted distance, and give 0.84 eV to phonons, so the emission peaks at 1.72 eV. Of that relaxation, 0.35 eV is the correction for the cell's size, mostly for the ions' polarisation beyond it. The motion and its forces are only those within the cell. By the forces that set off that motion, the phonons' mean energy is 64 meV, and so the Huang–Rhys factor is 13. That makes the band 0.55 eV wide at half its height in the cold, and 0.60 eV at 300 K. The two states' parabolas cross 0.88 eV up, which is the classical barrier to capture without light. Any error in HSE06's gap passes into these energies.", "At a charge of 0 at least one starting structure didn't settle, or rearranged the whole cell, and is left out. Where Ta has a partly filled d or f shell, its levels are less sure, since r²SCAN misplaces such a shell. Much of the conduction-band bottom lies on U, whose 5f levels r²SCAN misplaces, so the defect's levels are less sure than usual.", "The remaining notes are on the crystal's structure and ground state.", "The ground state's band edges weren't searched for again with spin–orbit coupling, so its gap with that may be too wide."]}, "run_times": {"this_property": ["Our DFT code, r²SCAN single point (56 atoms, 12 k-points): 32 s on 4 vCPUs (AMD EPYC).", "Our DFT code, HSE06 single point with band energies (56 atoms, 6 k-points, bands at 1 k-point): 3.2 min on 32 vCPUs (AMD EPYC).", "Our DFT code, r²SCAN single point with band energies (56 atoms, 45 k-points, bands at 4 k-points): 20 s on 16 vCPUs (AMD EPYC).", "Our DFT code, r²SCAN DFPT Γ-point phonons, permittivity and Born charges with their ground state (56 atoms, 24 k-points, 96-point k-mesh for the field's response in a reduced basis): 73 min on 32 vCPUs (AMD EPYC).", "pydefect, finite-size charge corrections, 10 runs: 2 to 4 s each on 4 vCPUs, summing to 33 s.", "Its runs, timed or not, include those on the perfect crystal, and any on an element, but not those behind its hull of competing phases."]}}